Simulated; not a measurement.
{"formula": "ZrTaB4", "space_group": "P6/mmm", "property": "optical response and colour of a metal", "method": {"name": "r²SCAN", "program": "dft", "known_error": "In our tests on 21 metals, its reflectance near 633 nm missed the measured one by 4 percentage points in the median, but by 19 to 28 in copper, TiN and AuAl₂, and in an earlier test by 38 in VN."}, "notes": ["The spectrum is that of independent particles, without local fields or spin–orbit coupling. The free electrons' damping isn't calculated, but taken as 0.1 eV. The transitions between bands are smeared by 0.1 eV, and their lifetimes, which would smooth peaks and dips, are left out.", "A reflectance is a flat surface's at normal incidence, and the colour is that of its mirror reflection in daylight. They and ε are means over polarisations. The film is free-standing and has that mean ε, and the sunlight is AM1.5G. The sphere is far smaller than the wavelength, and a value for a range is a mean over photon energy.", "The lowest plasmon is taken as the first energy at which ε₁ rises through zero with an ε₂ under 2, or under 5 if that zero is sharp. The strongest peak of energy loss can lie far higher. Over 8 eV ε₁ often grazes zero, so the plasmon can be many eV wide, and another zero could have counted. Its energy hasn't been tested against measurement."], "values": {"unscreened_plasma_energy_of_free_electrons_eV": 7.38, "least_unscreened_plasma_energy_over_polarisations_eV": 6.99, "polarisation_of_plasmon_and_onset": "none, as they are those of the mean ε", "lowest_plasmon_eV": 22.24, "interband_onset_eV": null, "reflectance_percent": {"450 nm": 44, "550 nm": 55, "633 nm": 59, "650 nm": 61}, "permittivity_at_633_nm": {"ε1": -6.5, "ε2": 16}, "interband_ε2": {"0.5 eV": 28, "0.75 eV": 35, "1 eV": 27, "1.25 eV": 20, "1.5 eV": 18, "2 eV": 15, "3 eV": 12, "5 eV": 8.7}, "plasmonic_quality_−ε1/ε2_at_633_nm": 0.42, "colour_CIELAB": {"L*": 79, "a*": 1, "b*": 11, "C*": 11}, "sunlight_absorbed_by_an_opaque_piece_percent": 34, "daylight_through_a_10_nm_film_percent": 30, "width_of_hyperbolic_range_eV": 0.0, "absorption_of_a_small_sphere_in_water_um2_per_um3": {"400 to 700 nm": 19, "700 to 1350 nm": 4.5}, "mean_interband_ε2_from_800_to_2500_nm": 26}, "structure": {"cell": {"a": 3.125, "c": 6.846}, "sites": [["Zr", "1a", 0, 0, 0], ["Ta", "1b", 0, 0, 0.5], ["B", "4h", "1/3", "2/3", 0.2601]], "relaxed_in": "r²SCAN", "starting_structure": "a calculated one from the Materials Project"}, "ground_state": {"method": "r²SCAN", "program": "dft", "energy_above_hull_meV_per_atom": 13, "magnetic_order": "none"}, "notes_on_the_results": {"notes": ["The free electrons' plasma energy is 7.38 eV (7.6 across c and 7.0 along c). The mean ε₁ first rises through zero at 2.72 eV, but with an ε₂ of 11 that is too damped to count as a plasmon. The lowest zero that is sharp, or has little loss, is the plasmon at 22.24 eV.", "Up to 8 eV, the mean ε₂ of the transitions between bands has a local peak of 37 at 0.8 eV. It is already over 1 at 0.3 eV, the lowest energy that is looked at, so no onset is given. A clear window, in which it stays under 1 just above the plasmon, is looked for only where the plasmon lies under 5 eV.", "At 633 nm, depending on the polarisation, it reflects 58% across c and 61% along c, a contrast of 3 points.", "The absorption of a small sphere of it in water has no strong, clear peak between 0.5 and 5 eV, but rises to 47 μm² per μm³ by 5 eV. The sphere's plasmon needs ε₁ near −3.5 and a small ε₂.", "From 6.87 eV to 7.66 eV, ε₁ is negative for one polarisation and positive for another, and that is the widest of several such stretches. But to count as hyperbolic it has to be larger in size than ε₂ in both, and no such range is 0.05 eV wide. Within that stretch it comes nearest at 7.35 eV, where ε is 0.48 + 7.5i across c and −0.47 + 7.4i along c."]}, "run_times": {"this_property": ["r²SCAN single point with independent-particle optics (6 atoms, 1,372 k-points, 31 empty bands): 6.1 min on 4 vCPUs (Intel Xeon 6975P-C)."]}}